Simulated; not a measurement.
{"film": "amorphous Ga–Zn oxide (Ga:Zn = 1:1)", "defect": "an oxygen vacancy", "method": "Plane-wave PAW DFT in VASP 6.6.1, with the potentials In_d, Ga_d_GW, Zn, O and H, at 450 eV, in a periodic amorphous cell of about 72 metal atoms, made self-consistent at the one k-point (¼, ¼, ¼). Each run begins with a rough one in PBEsol, which in a charged cell gives a BRMIX warning, as it starts from neutral atoms. Every run is a single point at a structure that r²SCAN relaxed in our DFT code, in a cell that a learned potential had quenched. A defect's structure is a minimum from a search about one site. It needn't be the lowest there, nor its charge the stable one. The cell has one defect for about 100 O, and a uniform background cancels any charge. Its O are matched to the perfect film's by the least movement, which also names any vacant site, and a distance from the defect is from the nearest of that site and its H. r²SCAN and LAK are meta-GGAs, and HSE06 is a screened hybrid. A hyperfine coupling, as ESR or ENDOR sees it, is between the cell's one unpaired electron and a nucleus, with the atoms at rest, scalar relativity and no spin–orbit coupling. It has an isotropic (Fermi contact) part and a dipolar one, and its principal values include both. The core's polarisation is included for O, and left out for the metals. The nuclear g-factors are 5.586 for ¹H, −0.758 for ¹⁷O, 1.231 for ¹¹⁵In, 1.344 for ⁶⁹Ga and 0.350 for ⁶⁷Zn, from PySCF's table. An atom's spin is that within its own sphere, so the atoms' spins add up to less than one, and H's small sphere holds only about 37% of a neutral H atom's. The spread is the share of the atoms over which the spin lies, by the participation ratio of their spins' sizes. The pattern's standard deviation is that in field of all the ESR lines together, resolved splittings included, from the couplings of all the cell's In, Ga and H, taken as those isotopes, over all directions, at a g of 2 and in a much greater field. It isn't one line's width, and where one nucleus gives most of it, ESR may see separate lines. In, Ga and Zn count as bonded to O within 2.65, 2.35 and 2.5 Å, and to H within 2.45, 2.2 and 2.25, and H to O within 1.3.", "film's_making": "The film is modelled by 8 cubic, periodic and stoichiometric cells of 162 atoms, with no surface and no hydrogen of their own. A learned potential cooled each from a melt, at 10 K/ps from 1,900 to 700 K, at no pressure. r²SCAN relaxed the cells to zero pressure, though a cube keeps a shear stress of about 1 GPa, and aged them: it put a vacancy (neutral, and +2) or a proton at each O, or a hydride beside each metal atom, relaxed, undid that and relaxed again, and kept any form that was over 0.04 eV lower with no O–O or metal–metal bond. A wider search can still find lower ones. A sputtered or ALD film isn't made so, and its structure may differ.", "known_errors": "Such a form is almost never the stable one, and many sites have none. Of about 2,100, 99% lay over the mean of the two neighbouring charges in HSE06, and a neutral H atom by 1.7 to 3.2 eV. In eight small radicals in r²SCAN, each element's largest principal values were on average within 3% of those of PySCF with all electrons. In another, whose spin lies in a p orbital of O, r²SCAN's isotropic part there was 50% too large, and HSE06's 4%. At a Zn with spin in its d shell, the core's term that is left out can exceed the isotropic coupling. In six defects' cells in r²SCAN, four k-points moved the largest isotropic coupling by at most 3%, though in three the gap closed, so a larger cell, which wasn't tried, might not hold the electron so. LAK's and HSE06's values are at r²SCAN's structure, and would differ at their own. No second code has repeated a film.", "lab_check": "Against the largest principal values at ten nuclei, of interstitial Zn in ZnSe, H in CaF₂, muonium in MgO and the radicals ZnH, GaO and InO, HSE06's median miss was 5%, with eight within 30%, which passes our bars of 15% and three quarters. r²SCAN's was 5%, and LAK's 6%. But the only Ga and In among them, in GaO and InO, were 46 and 68% too small in HSE06, 30 and 44% in r²SCAN, and 10 and 12% in LAK. We found no measured coupling of a vacancy, or in a film.", "series": "Hyperfine couplings: oxygen vacancies in amorphous Ga–Zn oxide (Ga:Zn = 1:1)", "cell": {"name": "cell 5, site 148", "atoms_with_no_defect": "Ga36 Zn36 O90", "side_Å": 12.7, "film's_density_g/cm³": 5.17}, "charge": "+1", "metals_about_the_vacant_site_in_the_perfect_film": "Ga2Zn", "atoms_within_4_Å_of_the_defect_or_described_below,_by_their_numbers_in_this_cell,_xyz_in_Å": "the vacant site: 0.00 0.00 0.00; Ga 4: -1.16 0.74 1.29; Ga 31: 1.28 -1.15 0.87; O 134: 0.90 -2.49 -0.28; O 160: -1.93 -0.22 -2.11; O 151: -0.15 1.81 2.37; O 78: 2.58 1.54 -0.64; O 153: -2.05 -0.50 2.28; O 99: 1.30 -0.90 2.70; O 139: -2.69 1.63 0.53; O 83: 3.06 -0.95 0.46; O 108: -0.66 3.22 -0.48; Ga 1: -3.06 1.01 -1.32; O 92: -2.19 -2.81 0.22; Ga 11: -0.66 -3.48 -0.53; Zn 48: -0.57 0.50 -3.52; Zn 53: 1.13 3.56 -0.07; Ga 12: -2.21 -2.29 1.95; O 133: 0.26 2.24 -3.05; Zn 67: 2.07 2.07 -2.45; Zn 37: 1.07 0.80 3.58; Ga 16: 3.61 -0.12 -1.27; O 105: 0.88 -0.72 -3.83; Ga 0: -0.84 3.25 3.33; Zn 62: -3.26 -0.17 3.78", "about_this_form": ["This form is a minimum in r²SCAN, but not in HSE06. Relaxing it in HSE06 in our DFT code led to another structure, with a move of 0.8 Å and a formation energy about 0.3 eV lower. All values here, HSE06's included, are at r²SCAN's structure."], "electrons": "one more than O²⁻, OH⁻, H⁻ and H₂ need", "spin's_spread": {"r²SCAN": 0.044, "LAK": 0.046, "HSE06": 0.039}, "atom_with_the_most_spin_in_its_sphere": {"r²SCAN": "Ga 4", "LAK": "Ga 4", "HSE06": "Ga 4"}, "nuclei,_which_are_any_H_and_the_atoms_with_the_most_spin_or_contact_density": [{"nucleus": "⁶⁹Ga of atom 4", "neighbours": "O at 1.82, 1.83 and 1.92 Å; nearest metal Ga at 3.11 Å", "from_the_defect_Å": 1.88, "in_the_perfect_film": "O at 1.83, 1.83, 1.84 and 1.92 Å; nearest metal Ga at 3.10 Å", "moved_from_there_Å": 0.11, "spin_in_s,_p_and_d": {"r²SCAN": "0.080 0.097 0.008", "LAK": "0.079 0.092 0.007", "HSE06": "0.083 0.099 0.010"}, "isotropic_coupling_MHz": {"r²SCAN": 1542, "LAK": 1533, "HSE06": 1559}, "principal_values_MHz": {"r²SCAN": [1479, 1480, 1666], "LAK": [1468, 1469, 1662], "HSE06": [1495, 1496, 1688]}}, {"nucleus": "⁶⁹Ga of atom 31", "neighbours": "O at 1.81, 1.84 and 1.85 Å; nearest metal Ga at 3.03 Å", "from_the_defect_Å": 1.92, "in_the_perfect_film": "O at 1.84, 1.84, 1.85 and 1.88 Å; nearest metal Ga at 3.10 Å", "moved_from_there_Å": 0.13, "spin_in_s,_p_and_d": {"r²SCAN": "0.030 0.051 0.013", "LAK": "0.029 0.048 0.013", "HSE06": "0.030 0.053 0.014"}, "isotropic_coupling_MHz": {"r²SCAN": 574, "LAK": 553, "HSE06": 556}, "principal_values_MHz": {"r²SCAN": [534, 540, 650], "LAK": [511, 515, 633], "HSE06": [515, 520, 633]}}, {"nucleus": "¹⁷O of atom 99", "neighbours_(and_how_many_O_each_metal_has)": "Ga at 1.85 Å (3 O), Ga at 1.89 Å (4 O), Zn at 1.93 Å (4 O)", "from_the_defect_Å": 3.13, "in_the_perfect_film": "Ga at 1.88 Å (4 O), Ga at 1.88 Å (4 O), Zn at 1.94 Å (4 O)", "moved_from_there_Å": 0.08, "spin_in_s,_p_and_d": {"r²SCAN": "0.005 0.059 0.000", "LAK": "0.005 0.060 0.000", "HSE06": "0.005 0.056 0.000"}, "isotropic_coupling_MHz": {"r²SCAN": -40.8, "LAK": -43.1, "HSE06": -40.3}, "principal_values_MHz": {"r²SCAN": [-28.7, -29.0, -64.6], "LAK": [-31.4, -31.9, -66.0], "HSE06": [-28.6, -28.8, -63.4]}}, {"nucleus": "¹⁷O of atom 153", "neighbours_(and_how_many_O_each_metal_has)": "Ga at 1.82 Å (3 O), Ga at 1.83 Å (4 O), Zn at 1.96 Å (4 O)", "from_the_defect_Å": 3.1, "in_the_perfect_film": "Ga at 1.83 Å (4 O), Ga at 1.83 Å (4 O), Zn at 1.95 Å (4 O)", "moved_from_there_Å": 0.05, "spin_in_s,_p_and_d": {"r²SCAN": "0.004 0.053 0.000", "LAK": "0.004 0.055 0.000", "HSE06": "0.004 0.050 0.000"}, "isotropic_coupling_MHz": {"r²SCAN": -33.8, "LAK": -36.0, "HSE06": -34.5}, "principal_values_MHz": {"r²SCAN": [-22.7, -23.1, -55.7], "LAK": [-25.2, -25.4, -57.2], "HSE06": [-23.7, -24.3, -55.4]}}, {"nucleus": "⁶⁷Zn of atom 62", "neighbours": "O at 1.92, 1.96, 1.98 and 2.01 Å; nearest metal Zn at 2.92 Å", "from_the_defect_Å": 4.99, "in_the_perfect_film": "O at 1.94, 1.95, 1.99 and 2.02 Å; nearest metal Zn at 2.93 Å", "moved_from_there_Å": 0.05, "spin_in_s,_p_and_d": {"r²SCAN": "0.002 0.004 0.005", "LAK": "0.002 0.004 0.004", "HSE06": "0.002 0.003 0.003"}, "isotropic_coupling_MHz": {"r²SCAN": 6.7, "LAK": 6.7, "HSE06": 7.1}, "principal_values_MHz": {"r²SCAN": [5.1, 5.8, 9.0], "LAK": [5.2, 5.8, 9.1], "HSE06": [6.0, 6.4, 9.0]}}, {"nucleus": "⁶⁹Ga of atom 0", "neighbours": "O at 1.84, 1.84, 1.86 and 1.89 Å; nearest metal Ga at 3.04 Å", "from_the_defect_Å": 4.73, "in_the_perfect_film": "O at 1.85, 1.85, 1.85 and 1.87 Å; nearest metal Ga at 3.07 Å", "moved_from_there_Å": 0.16, "spin_in_s,_p_and_d": {"r²SCAN": "0.003 0.004 0.002", "LAK": "0.003 0.004 0.002", "HSE06": "0.003 0.004 0.001"}, "isotropic_coupling_MHz": {"r²SCAN": 52.7, "LAK": 49.3, "HSE06": 48.5}, "principal_values_MHz": {"r²SCAN": [49.1, 49.4, 59.7], "LAK": [45.6, 45.7, 56.6], "HSE06": [45.1, 45.2, 55.3]}}], "ESR_pattern's_standard_deviation_mT": {"whole": {"r²SCAN": 65.9, "LAK": 65.3, "HSE06": 66.3}, "without_the_nucleus_that_adds_most": {"r²SCAN": 23.2, "LAK": 22.3, "HSE06": 22.4}}, "run_times": ["r²SCAN single point with spin, and hyperfine couplings, in VASP (161 atoms): 1,074 s on 16 vCPUs (Intel Xeon).", "LAK single point with spin, and hyperfine couplings, in VASP (161 atoms): 1,872 s on 16 vCPUs (AMD EPYC).", "HSE06 single point with spin, and hyperfine couplings, in VASP (161 atoms): 3,196 s on 32 vCPUs (Intel Xeon)."]}